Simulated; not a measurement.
{"formula": "Ti2Ni2AlBi", "space_group": "I-42d", "property": "point defect", "of": {"defect": "Bi vacancy"}, "method": {"name": "HSE06 supercell at one k-point, with the atoms held where r²SCAN left them after a search in PBEsol, and corrected for its size", "program": "VASP 6.6.1, with our DFT code for the band gap and the permittivities, and pydefect 0.10.1 for the correction"}, "notes": ["VASP then ran HSE06 on four of the defect's structures and on the perfect cell, with the atoms held. Those are the states that were stable in r²SCAN or might become so, and the hybrid hasn't tested any other charge. The valence-band top is the perfect cell's highest level, moved by r²SCAN's step from its k-point to the true top, and the gap of 0.7 eV is HSE06's by our DFT code. These values leave out spin–orbit coupling, which hardly changes the ground state's gap.", "Each charge's spin was chosen at a k-point that splits degenerate levels, and in PBEsol unless another came close there, so a higher one may be the true one.", "The remaining notes are on the crystal's structure and ground state.", "Without spin–orbit coupling, the gap in r²SCAN of a compound of Pb, Bi or Po can be far wider than the real one, as it is in PbTe and Bi₂Te₃."], "structure": {"cell": {"a": 5.872, "c": 11.739}, "sites": [["Ti", "8c", 0, 0, 0.2409], ["Ni", "8d", 0.2318, 0.25, 0.125], ["Al", "4a", 0, 0, 0], ["Bi", "4b", 0, 0, 0.5]], "relaxed_in": "r²SCAN", "starting_structure": "a calculated one from the Open Quantum Materials Database"}, "values": {"host_band_gap_eV": 0.66}, "ground_state": {"method": "r²SCAN", "program": "our DFT code", "energy_above_hull_meV_per_atom": 49, "magnetic_order": "none"}, "notes_on_the_results": {"notes": ["Charges from +3 to −3 were calculated, in a supercell of 60 atoms whose images lie 11.0 Å apart. There, at one mean-value k-point, away from Γ, VASP relaxed 17 defect structures with PBEsol, and then, with r²SCAN, the best at each charge that the defect held. A relaxation stops, often at its first step in the second functional, once it is predicted to gain under 4 meV more in the first or 8 meV in the second, and that gain is counted. One that runs out of steps may have up to 50 meV left. The size correction (after Kumagai and Oba) uses a static permittivity of 30.", "As the Fermi level rises through the gap, the defect's charge seems to go from +1 to 0, then −2. (+1/0) isn't settled, and came out 0.49 eV above the valence-band top and 0.17 eV below the conduction-band bottom. (0/−2) isn't settled: at a charge of −1, a further hole may well be held like the one before it, but this method can't show by how much. Whatever that state's energy, the charges 0 and −2 cross 0.62 eV above the valence-band top and 0.04 eV below the conduction-band bottom. The charge of 0 may not be stable at all, since the state at a charge of −1 may lie lower.", "Counting from the valence-band top, the study from r²SCAN's energies, in the same gap, has (+1/0) at 0.46 eV.", "At a charge of +1, its 4 nearest Ni (at first 2.61 Å away) move about 0.1 Å inwards, and its 6 nearest Ti (at first 2.94 to 3.04 Å away) move by under 0.05 Å on average. At a charge of 0, with one unpaired electron and 51% of the atoms' spin on three Ti, its 4 nearest Ni (at first 2.61 Å away) move about 0.05 Å inwards, and its 6 nearest Ti (at first 2.94 to 3.04 Å away) move about 0.05 Å inwards. At a charge of −2, with three unpaired electrons and 68% of the atoms' spin on six Ti, its 4 nearest Ni (at first 2.61 Å away) move about 0.05 Å inwards, and its 6 nearest Ti (at first 2.94 to 3.04 Å away) move about 0.1 Å inwards."], "on_the_method": {"known_error": "This sort of defect wasn't checked systematically, but donors' levels deeper than 0.1 eV were 0.3 eV from measured ones on average, and anion vacancies' 0.5 eV."}}, "run_times": {"this_property": ["Our DFT code, r²SCAN single point (12 atoms, 75 k-points): 6 s on 4 vCPUs (AMD EPYC).", "Our DFT code, HSE06 single point with band energies (12 atoms, 75 k-points, bands at 3 k-points): 64 s on 16 vCPUs (AMD EPYC).", "Our DFT code, r²SCAN single point with band energies (12 atoms, 5×5×5 k-mesh, bands at 4 k-points): 17 s on 4 vCPUs (Intel Xeon).", "Our DFT code, r²SCAN DFPT Γ-point phonons, permittivity and Born charges with their ground state (12 atoms, 200 k-points, further k-points of its own for the field's response): 92 s on 16 vCPUs (AMD EPYC).", "pydefect, finite-size charge corrections, 24 runs: 2 to 3 s each on 4 vCPUs, summing to 53 s.", "Its runs, timed or not, include those on the perfect crystal, and the semilocal search for the defect's structures."]}}